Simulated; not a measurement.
{"formula": "Y2Ir2Cu", "space_group": "Immm", "property": "relaxed structure and formation energy", "method": {"name": "r²SCAN", "program": "our DFT code", "known_error": "On alloys and other crystals with few anions or none in our tests, it missed measured formation enthalpies by 0.05 eV per atom and volumes by 1.5% on average. Its competing phases and elements may have used any of our builds. Put on one zero, their energies agreed within 0.13 meV per atom in nine of ten, but about one magnetic run in fifty ended in another state."}, "notes": ["A learned potential took the relaxation's first steps, and DFT finished it. No distortion of lower symmetry was looked for, except any that an order of spins or orbitals brings, so the crystal may be unstable against one.", "The values with spin–orbit coupling rest on a further run, with no atom moved. All the others leave it out. In our tests on six compounds, our DFT code and VASP differed by 0.01 eV per atom on average in the coupling's effect on the formation energy.", "The hull is built from a list of measured and predicted phases of these elements, in the same method. Most of those were relaxed by a learned potential and then loosely by DFT, which in a few left the potential's cell as it was.", "In our tests the cohesive energies of 22 transition metals missed by 0.4 eV per atom on average, and a compound carries its elements' errors in proportion.", "The states at the Fermi level are averaged over about 0.1 eV.", "The formation energy is relative to hcp Y (ferromagnetic in r²SCAN, unlike the real metal; the moments lower that metal by about 40 meV per Y atom), fcc Ir and fcc Cu.", "Our list of phases has no other structure of this formula, so none was compared."], "values": {"formation_energy_eV_per_atom": -0.715, "energy_above_hull_meV_per_atom": 0, "cohesive_energy_eV_per_atom": 5.99, "band_gap_eV": 0.0, "states_at_fermi_level_per_eV_per_atom": 0.56, "unenhanced_sommerfeld_coefficient_mJ_per_K2_per_mol_of_atoms": 1.31, "density_g_per_cm3": 10.66, "volume_Å3_per_atom": 19.5, "magnetic_order": "none", "formation_energy_with_spin_orbit_eV_per_atom": -0.704, "band_gap_with_spin_orbit_eV": 0.0, "states_at_fermi_level_with_spin_orbit_per_eV_per_atom": 0.61, "dimensions_of_bonding": 3, "is_polar": false, "nearest_neighbours_Å": {"Ir–Cu": 2.6, "Y–Ir": 2.86}, "neighbours": {"Y": "6 Ir (2 at 2.86 and 4 at 2.99 Å), 4 Cu (2 at 3.19 and 2 at 3.30 Å) and 5 Y (1 at 3.37 and 4 at 3.60 Å)", "Ir": "2 Cu at 2.60 Å, 2 Ir at 2.61 and 3.08 Å and 6 Y (2 at 2.86 and 4 at 2.99 Å)", "Cu": "4 Ir at 2.60 Å and 8 Y (4 at 3.19 and 4 at 3.30 Å) [distorted icosahedron]"}, "lowest_mixture_of_other_formulas": [{"formula": "YIrCu", "space_group": "Imma", "share_of_atoms": 0.6, "formation_energy_eV_per_atom": -0.601, "structure_is_from": "Alexandria"}, {"formula": "Y4Ir3", "space_group": "R-3m", "share_of_atoms": 0.28, "formation_energy_eV_per_atom": -0.859, "structure_is_from": "Alexandria"}, {"formula": "YIr2", "space_group": "Fd-3m", "share_of_atoms": 0.12, "formation_energy_eV_per_atom": -0.872, "structure_is_from": "the Materials Project"}], "energy_above_that_mixture_meV_per_atom": -9}, "structure": {"cell": {"a": 4.189, "b": 5.681, "c": 8.195}, "sites": [["Y", "4i", 0, 0, 0.2944], ["Ir", "4g", 0, 0.2707, 0], ["Cu", "2b", 0, 0.5, 0.5]], "relaxed_in": "r²SCAN", "before_relaxation": {"source": "a calculated one from the Alexandria database", "space_group": "Immm", "cell": {"a": 4.221, "b": 5.719, "c": 8.258}, "sites": [["Y", "4i", 0, 0, 0.2941], ["Ir", "4g", 0, 0.2718, 0], ["Cu", "2b", 0, 0.5, 0.5]]}}, "notes_on_the_results": {"notes": ["The relaxed crystal is itself among the listed phases, one from Alexandria.", "No lower state came from starting with parallel or opposed spins."]}, "run_times": {"relaxation_and_ground_state": ["The learned potential PET-MAD, first guess at the structure, which DFT may not use (5 atoms): 14 s on 4 vCPUs (AMD EPYC).", "Our DFT code, r²SCAN single point, 8 runs: from 8 s to 18 s (both of those: 5 atoms, 360 k-points, spin-polarised, light settings) on 4 vCPUs (AMD EPYC), summing to 1.8 min.", "Our DFT code, r²SCAN single point, 3 runs (10 atoms, 180 k-points, spin-polarised, light settings): 10 to 11 s each on 16 vCPUs (AMD EPYC), summing to 31 s.", "Our DFT code, r²SCAN relaxation (5 atoms, 576 k-points, 6 steps): 9 s on 16 vCPUs (AMD EPYC).", "Our DFT code, r²SCAN single point with band energies (5 atoms, 576 k-points, bands at 331 k-points): 12 s on 4 vCPUs (AMD EPYC).", "Our DFT code, r²SCAN single point with density of states (5 atoms, 256 k-points, 2,048-point k-mesh for the density of states): 13 s on 4 vCPUs (AMD EPYC).", "Our DFT code, r²SCAN+SOC single point with density of states (5 atoms, 256 k-points, 2,048-point k-mesh for the density of states): 18 s on 16 vCPUs (AMD EPYC).", "Together these used 25 vCPU-minutes."]}}